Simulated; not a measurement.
{"formula": "NbFe6Ge6", "space_group": "P6/mmm", "property": "electric field gradients and quadrupole couplings", "method": {"name": "r²SCAN", "program": "dft", "known_error": "In our tests on 74 crystals, none a known magnet or with a U, 83 quadrupole couplings lay typically 10% from the measured ones, but small ones can be far off, and in four salts with nearly degenerate d orbitals Fe's Mössbauer splittings were mostly 1.6 to 3 times too large."}, "notes": ["The gradients are for atoms at rest. Vzz is the tensor's principal value of largest size. A coupling is the size of eQVzz/h, for the isotope's tabulated quadrupole moment Q (Stone, IAEA, INDC(NDS)-0833, 2021). A site's number counts its element's sites in the structure's order.", "The gradients are those of the magnetic state, whose order, uneven filling of the orbitals or slight distortion can give a site a gradient or an asymmetry that the structure's symmetry forbids. Where it makes a site's atoms differ, the largest is given. An NQR line leaves out the hyperfine field of that order, which would split it.", "The remaining notes are on the crystal's structure and ground state.", "r²SCAN puts the magnetic metals Cr, Fe and Co too low in energy beside many of their compounds, so one that has been made can seem unstable, most of all where that element is among its competing phases.", "r²SCAN can give a metal moments that are too large, or that the real one lacks, and can choose the wrong order."], "caution": "Some of these results are doubtful; see the notes after them.", "values": {"sites": {"Nb": {"Vzz_1e21_V_per_m2": -4.74, "asymmetry": 0.0, "Vzz_axis": "along c (towards a neighbouring Ge)", "isotope": "93Nb", "quadrupole_coupling_size_MHz": 36.7, "highest_NQR_line_MHz": 6.11}, "Fe": {"Vzz_1e21_V_per_m2": -3.83, "asymmetry": 0.4}, "Ge1": {"Vzz_1e21_V_per_m2": -9.65, "asymmetry": 0.0, "isotope": "73Ge", "quadrupole_coupling_size_MHz": 45.8, "highest_NQR_line_MHz": 7.63}, "Ge2": {"Vzz_1e21_V_per_m2": -16.1, "asymmetry": 0.0, "isotope": "73Ge", "quadrupole_coupling_size_MHz": 76.3, "highest_NQR_line_MHz": 12.7}, "Ge3": {"Vzz_1e21_V_per_m2": -4.85, "asymmetry": 0.0, "isotope": "73Ge", "quadrupole_coupling_size_MHz": 23.0, "highest_NQR_line_MHz": 3.83}}}, "structure": {"cell": {"a": 5.017, "c": 8.115}, "sites": [["Nb", "1a", 0, 0, 0], ["Fe", "6i", 0.5, 0, 0.2497], ["Ge", "2c", "1/3", "2/3", 0], ["Ge", "2d", "1/3", "2/3", 0.5], ["Ge", "2e", 0, 0, 0.333]], "relaxed_in": "r²SCAN", "starting_structure": "a calculated one from the Materials Project"}, "ground_state": {"method": "r²SCAN", "program": "dft", "energy_above_hull_meV_per_atom": 11, "magnetic_order": "antiferromagnetic"}, "notes_on_the_results": {"notes": ["By Löwdin's projections, Nb's d orbitals hold 4.52 electrons, and dxy + dx²−y² − (dxz + dyz)/2 − dz² is −0.20, with z along the axis of Vzz. These counts move charge from anions to cations, so they compare only between sites with like neighbours, and to about 0.03 electron. A positive imbalance makes Vzz more positive, but uneven p orbitals, which aren't counted, often outweigh it.", "At Fe, Ge1, Ge2 and Ge3, a coarser mesh of k-points may change the gradient by up to a quarter, or by 0.04 × 10²¹ V/m² where it is small."]}, "run_times": {"this_property": ["r²SCAN single point with electric field gradients, 2 runs (13 atoms, spin-polarised): 51 s (1,352 k-points) and 51 s (600 k-points) on 16 vCPUs (AMD EPYC).", "r²SCAN single point (13 atoms, 600 k-points, spin-polarised): 44 s on 16 vCPUs (AMD EPYC).", "Together these used 39 vCPU-minutes."]}}